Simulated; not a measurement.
{"formula": "Lu13Ni6In", "space_group": "R-3m", "property": "orbital make-up of the electronic states", "method": {"name": "r²SCAN, with Löwdin's projections of the states", "program": "our DFT code", "known_error": "In our tests on 61 crystals, our DFT code and VASP agreed within 0.05 eV on a centre and 1 point on a share nine times in ten, but another choice of orbitals often changes a share by 10 to 60% of itself, and typically moves a centre by 0.1 eV, or by 0.3 for an early metal's d and 0.7 for a metal's p."}, "notes": ["Our DFT code projects the states on free atoms' orbitals, made orthogonal by Löwdin's method, and our own script averages over energy, so counts and shares are approximate.", "A shell's centre is the mean energy of the middle 80% of its filled states, over all its element's atoms, and its marks are the means around their 10% and 90% points. Its count includes its share of the bonds, so a formally empty shell has one too.", "Energies are from the Fermi level, and states are counted down to −12 eV, or −17 for Lu 5d, In 5s and In 5p. A shell may have gaps between its marks, so its centre is a mean and needn't be a level. Weight in a distant band can pull a mark far out, and the centre too.", "Densities of states are of both spins, and are converged to about 5%, except beside narrow peaks and in dips. Those at the Fermi level are averaged over about 0.1 eV, so beside a steep edge they take in its tail.", "The rest of the states lies in shells that aren't named, such as most elements' outer s, or in no orbital, as between the atoms. Most metals' empty p shells aren't projected on, so their neighbours' counts and shares take in part of that weight.", "The d shell of Lu is wide enough to take in part of the neighbours' states, so its weight in the filled states and at the Fermi level can be too high.", "r²SCAN puts Lu's filled 4f levels too high, so their centre is too shallow.", "These states are calculated without spin–orbit coupling, which would split In 5p and Lu 4f."], "values": {"filled_shells": {"Lu 5d": {"electrons_per_atom": 2.2, "centre_eV": -1.79, "lower_mark_eV": -3.9, "upper_mark_eV": -0.2}, "Lu 4f": {"electrons_per_atom": 14.0, "centre_eV": -4.87, "lower_mark_eV": -4.9, "upper_mark_eV": -4.7}, "Ni 3d": {"electrons_per_atom": 8.9, "centre_eV": -2.06, "lower_mark_eV": -2.8, "upper_mark_eV": -1.2}, "In 5s": {"electrons_per_atom": 1.1, "centre_eV": -6.02, "lower_mark_eV": -7.0, "upper_mark_eV": -3.4}, "In 5p": {"electrons_per_atom": 2.6, "centre_eV": -2.01, "lower_mark_eV": -4.2, "upper_mark_eV": -0.5}}, "states_at_the_fermi_level_per_eV_per_atom": 0.93, "mean_states_per_eV_per_atom_in_ranges_from_the_fermi_level": {"−1.5 to 0 eV": 0.85, "−0.3 to 0 eV": 0.83, "0 to 0.3 eV": 0.92, "0 to 1.5 eV": 0.89}, "shares_at_the_fermi_level_percent": {"Lu 5d": 69, "Ni 3d": 11, "In 5p": 3, "the rest": 16}, "states_at_the_fermi_level_per_eV_per_atom_of_its_element": {"Lu 5d": 1.0, "Lu 4f": 0.004, "Ni 3d": 0.33, "In 5s": 0.018, "In 5p": 0.63}}, "structure": {"cell": {"a": 9.172, "c": 18.114}, "sites": [["Lu", "3a", 0, 0, 0], ["Lu", "18h", 0.1254, 0.8746, 0.2041], ["Lu", "18h", 0.1275, 0.8725, 0.6402], ["Ni", "18h", 0.1325, 0.8675, 0.8971], ["In", "3b", 0, 0, 0.5]], "relaxed_in": "r²SCAN", "starting_structure": "a calculated one from the Open Quantum Materials Database"}, "ground_state": {"method": "r²SCAN", "program": "our DFT code", "energy_above_hull_meV_per_atom": 9, "magnetic_order": "none"}, "notes_on_the_results": {"notes": ["Within 1.5 eV of the Fermi level the density of states, per eV and atom and averaged over about 0.1 eV, is highest (1.66) at the lower end of that range. Within 1.5 eV of the Fermi level it is lowest (0.34) at +0.70 eV."]}, "run_times": {"this_property": ["Our DFT code, r²SCAN single point with density of states (20 atoms, 5×5×5 k-mesh, 9×9×9 k-mesh for the density of states): 2.2 min on 16 vCPUs (Intel Xeon)."]}}